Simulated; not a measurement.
{"formula": "Ca5AgAu2", "space_group": "I4/mcm", "property": "optical response and colour of a metal", "method": {"name": "r²SCAN", "program": "dft", "known_error": "In our tests on 21 metals, its reflectance near 633 nm missed the measured one by 4 percentage points in the median, but by 19 to 28 in copper, TiN and AuAl₂, and in an earlier test by 38 in VN."}, "notes": ["The spectrum is that of independent particles, without local fields or spin–orbit coupling. The free electrons' damping isn't calculated, but taken as 0.1 eV. The transitions between bands are smeared by 0.1 eV, and their lifetimes, which would smooth peaks and dips, are left out.", "A reflectance is a flat surface's at normal incidence, and the colour is that of its mirror reflection in daylight. They and ε are means over polarisations. The film is free-standing and has that mean ε, and the sunlight is AM1.5G. The sphere is far smaller than the wavelength, and a value for a range is a mean over photon energy.", "r²SCAN puts the filled d bands of Au too high, so any transitions from them begin too low, in a true metal by some tenths of an eV.", "The lowest plasmon is taken as the first energy at which ε₁ rises through zero with an ε₂ under 2, or under 5 if that zero is sharp. The strongest peak of energy loss can lie far higher. Over 8 eV ε₁ often grazes zero, so the plasmon can be many eV wide, and another zero could have counted. Its energy hasn't been tested against measurement."], "structure": {"cell": {"a": 7.904, "c": 14.632}, "sites": [["Ca", "4c", 0, 0, 0], ["Ca", "16l", 0.1676, 0.6676, 0.1414], ["Ag", "4a", 0, 0, 0.25], ["Au", "8h", 0.3701, 0.8701, 0]], "relaxed_in": "r²SCAN", "starting_structure": "a calculated one from the Alexandria database"}, "values": {"unscreened_plasma_energy_of_free_electrons_eV": 3.03, "least_unscreened_plasma_energy_over_polarisations_eV": 2.93, "polarisation_of_plasmon_and_onset": "none, as they are those of the mean ε", "lowest_plasmon_eV": 8.86, "interband_onset_eV": null, "reflectance_percent": {"450 nm": 71, "550 nm": 74, "633 nm": 74, "650 nm": 74}, "permittivity_at_633_nm": {"ε1": -12, "ε2": 8.9}, "interband_ε2": {"0.5 eV": 74, "0.75 eV": 47, "1 eV": 36, "1.25 eV": 27, "1.5 eV": 18, "2 eV": 8.1, "3 eV": 1.8, "5 eV": 3.6}, "plasmonic_quality_−ε1/ε2_at_633_nm": 1.4, "colour_CIELAB": {"L*": 89, "a*": -1, "b*": 3, "C*": 3}, "sunlight_absorbed_by_an_opaque_piece_percent": 28, "daylight_through_a_10_nm_film_percent": 48, "width_of_hyperbolic_range_eV": 0.0, "absorption_of_a_small_sphere_in_water_um2_per_um3": {"400 to 700 nm": 59, "700 to 1350 nm": 4.7}, "mean_interband_ε2_from_800_to_2500_nm": 37}, "ground_state": {"method": "r²SCAN", "program": "dft", "energy_above_hull_meV_per_atom": 0, "magnetic_order": "none"}, "notes_on_the_results": {"notes": ["The free electrons' plasma energy is 3.03 eV (3.1 across c and 2.9 along c). The mean ε₁ first rises through zero at 4.07 eV, but with an ε₂ of 2.5 that is too damped to count as a plasmon. With such a loss a zero counts only if its width is under a fifth of its energy, and this one's width is more than that energy. The lowest zero that is sharp, or has little loss, is the plasmon at 8.86 eV. By axis, the lowest plasmons are: none under 8 eV (a zero at 4.33 eV is too damped) across c and 3.81 eV along c.", "Up to 8 eV, the mean ε₂ of the transitions between bands has local peaks of 3.0 at 3.5 eV and 5.1 at 5.7 eV. It is already over 1 at 0.3 eV, the lowest energy that is looked at, so no onset is given. A clear window, in which it stays under 1 just above the plasmon, is looked for only where the plasmon lies under 5 eV.", "At 633 nm, depending on the polarisation, it reflects 72% across c and 78% along c, a contrast of 5 points by the unrounded values.", "Between 0.5 and 5 eV, a small sphere of it in water absorbs with its most prominent peak at 2.92 eV, where its cross-section for each volume is 163 μm² per μm³ and ε is −3.5 + 1.7i for the polarisation that absorbs most. The sphere's plasmon needs ε₁ near −3.5 and a small ε₂.", "From 3.82 eV to 4.33 eV, ε₁ is negative for one polarisation and positive for another, and that is the widest of several such stretches. But to count as hyperbolic it has to be larger in size than ε₂ in both, and no such range is 0.05 eV wide. Within that stretch it comes nearest at 3.94 eV, where ε is −0.29 + 2.7i across c and 0.21 + 2.0i along c."]}, "run_times": {"this_property": ["r²SCAN single point with independent-particle optics (16 atoms, 147 k-points, 283 bands, k·p interpolation between the k-points): 2.9 min on 4 vCPUs (AMD EPYC)."]}}